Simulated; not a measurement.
{"formula": "Ca3Fe2Re2O12", "space_group": "P1", "property": "magnetic ground state among collinear orders", "method": {"name": "r²SCAN+U (U = 2.5 eV on Fe)", "program": "dft", "known_error": "On oxides and halides with a U in our tests, it told rightly whether a magnet has a net moment or is an antiferromagnet in 158 of 184, missed measured ordered moments by 0.3 μB on average, and gave an order to 10 of 11 that really have none. Its competing phases and elements may have used any of our builds. Put on one zero, their energies agreed within 0.13 meV per atom in nine of ten, but about one magnetic run in fifty ended in another state."}, "notes": ["The moments are spins alone, and a site's is that within a sphere whose radius is about 0.4 of its atom's shortest bond.", "A label such as Fe1 counts that element's sites, in the structure's order.", "The values with spin–orbit coupling rest on a further run, with no atom moved and the spins started along c. All the others leave it out.", "In our tests on oxides, the gap in r²SCAN with a U missed measured ones by 0.5 eV on average, and was about as often too wide as too narrow.", "With spin–orbit coupling a gap in r²SCAN+U is usually too narrow, so it needn't be nearer the real one than the gap without."], "caution": "Some of these results are doubtful; see the notes after them.", "structure": {"cell": {"a": 5.359, "b": 5.487, "c": 7.716, "alpha": 90.3, "beta": 90.22, "gamma": 89.65}, "sites": [["Ca", "1a", 0, 0, 0], ["Ca", "1a", 0.0168, 0.1062, 0.5056], ["Ca", "1a", 0.5246, 0.4927, 0.0032], ["Fe", "1a", 0.0106, 0.5503, 0.7468], ["Fe", "1a", 0.5156, 0.0365, 0.2551], ["Re", "1a", 0.0179, 0.5549, 0.258], ["Re", "1a", 0.5048, 0.0424, 0.7442], ["O", "1a", 0.1013, 0.5724, 0.013], ["O", "1a", 0.1836, 0.8486, 0.2885], ["O", "1a", 0.2111, 0.8614, 0.7162], ["O", "1a", 0.2907, 0.3538, 0.2848], ["O", "1a", 0.315, 0.3198, 0.7102], ["O", "1a", 0.428, 0.0743, 0.9892], ["O", "1a", 0.5913, 0.0197, 0.5158], ["O", "1a", 0.6973, 0.7728, 0.8056], ["O", "1a", 0.732, 0.7502, 0.195], ["O", "1a", 0.7956, 0.2444, 0.7912], ["O", "1a", 0.818, 0.2761, 0.207], ["O", "1a", 0.9359, 0.5367, 0.4855]], "relaxed_in": "r²SCAN+U (U = 2.5 eV on Fe)", "starting_structure": "a calculated one from the Materials Project"}, "values": {"magnetic_order": "antiferromagnetic", "kind_of_order_is_decided_in_this_method": true, "net_moment_μB_per_formula_unit": 0.0, "site_moments_μB": {"Fe1": [3.52, -3.52], "Fe2": [3.5, -3.5], "O1": [0.04, -0.04], "O5": [0.05, -0.05], "O6": [0.05, -0.05], "O7": [0.03, -0.03], "O9": [0.04, -0.04], "O10": [0.04, -0.04], "O11": [0.03, -0.03]}, "with_spin_orbit": {"sizes_of_spin_moments_μB": {"Fe": 3.52}}, "without_it_on_the_same_k_points": {"sizes_of_spin_moments_μB": {"Fe": 3.51}}, "list_of_orders": [{"order": "the ground state's order (spins opposed in all of the Fe1–Fe2 pairs at 5.34 Å, all of the Fe1–Fe1 pairs at 5.36 Å, none of the Fe1–Fe2 pairs at 5.40 Å, 1/3 at 5.42 Å and all at 5.45 Å)", "energy_meV_per_magnetic_atom": -6.3}, {"order": "spins opposed in none of the Fe1–Fe2 pairs at 5.34 Å, all of the Fe1–Fe1 pairs at 5.36 Å, all of the Fe1–Fe2 pairs at 5.40 Å, 2/3 at 5.42 Å and none at 5.45 Å", "energy_meV_per_magnetic_atom": -4.3}, {"order": "spins opposed in all of the Fe1–Fe2 pairs at 5.34 Å, none of the Fe1–Fe1 pairs at 5.36 Å, all of the Fe1–Fe2 pairs at 5.40 Å, none at 5.42 Å and none at 5.45 Å", "energy_meV_per_magnetic_atom": -4.1}, {"order": "parallel spins", "energy_meV_per_magnetic_atom": 0}]}, "ground_state": {"method": "r²SCAN+U", "program": "dft", "energy_above_hull_meV_per_atom": 29}, "notes_on_the_results": {"notes": ["By their coarse meshes of k-points, the list's energies can be several meV off.", "Spins are opposed in all of the Fe1–Fe2 pairs at 5.34 Å and in all of the Fe1–Fe1 pairs at 5.36 Å. The spins form alternating (101) layers, 4.4 Å apart.", "This is the lowest state found from 17 collinear starts. The list's distances and energies, per Fe, are from rougher runs with fewer k-points, on the structure relaxed from parallel spins. With the full k-points, and relaxed only where that promised a gain, this state lies 6.2 meV per Fe below parallel spins. Relaxing this order promised next to no gain, so its structure is the one to which the parallel start relaxed. The list leaves out further states, from −3.3 up.", "The electrons with a U may settle in several states, and this is the lowest that a search found in this cell.", "The ground state's band edges weren't searched for again with spin–orbit coupling, so its gap with that may be too wide."]}}